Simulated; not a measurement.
{"formula": "C12H26N6O8", "space_group": "P-1", "property": "band gap", "method": {"name": "HSE06, without phonons or spin–orbit coupling, but for the values that name the coupling", "program": "dft"}, "notes": ["HSE06's band edges were sought on its k-mesh, at points where the ground state's bands lie at or near their edges, and where its own levels pointed to a narrower gap. So a place that symmetry doesn't fix is usually taken from those bands, and is only rough.", "Coordinates of k are in the reciprocal axes of the conventional cell."], "values": {"band_gap_eV": 6.58, "gap_type": "indirect", "valence_top_at": "zone-boundary point k = (0.5, −0.5, 0)", "conduction_bottom_at": "near k = (−0.25, 0.17, 0.42)", "least_direct_gap_eV": 6.63, "least_direct_gap_at": "near k = (0.29, −0.21, 0.53)", "band_gap_with_spin_orbit_eV": 6.58}, "structure": {"cell": {"a": 5.148, "b": 8.395, "c": 10.341, "alpha": 69.65, "beta": 76.22, "gamma": 88.8}, "sites": [["C", "2i", 0.0251, 0.717, 0.1559], ["C", "2i", 0.0442, 0.5316, 0.2416], ["C", "2i", 0.1359, 0.2475, 0.9538], ["C", "2i", 0.2336, 0.5258, 0.3346], ["C", "2i", 0.2588, 0.3554, 0.4427], ["C", "2i", 0.3924, 0.8822, 0.7424], ["H", "1a", 0, 0, 0], ["H", "1h", 0.5, 0.5, 0.5], ["H", "2i", 0.0621, 0.2145, 0.7726], ["H", "2i", 0.1196, 0.4611, 0.1706], ["H", "2i", 0.1532, 0.5267, 0.6922], ["H", "2i", 0.119, 0.814, 0.6506], ["H", "2i", 0.1754, 0.6133, 0.3926], ["H", "2i", 0.2264, 0.7782, 0.1007], ["H", "2i", 0.2186, 0.0278, 0.5847], ["H", "2i", 0.2883, 0.6257, 0.8496], ["H", "2i", 0.3339, 0.0073, 0.1958], ["H", "2i", 0.4348, 0.5743, 0.2675], ["H", "2i", 0.4535, 0.8722, 0.3395], ["H", "2i", 0.4677, 0.2914, 0.0977], ["O", "2i", 0.1314, 0.2249, 0.4568], ["O", "2i", 0.136, 0.0894, 0.0321], ["O", "2i", 0.2624, 0.3631, 0.9663], ["O", "2i", 0.4208, 0.3558, 0.5215], ["N", "2i", 0.2362, 0.9082, 0.6528], ["N", "2i", 0.4035, 0.7286, 0.8373], ["N", "2i", 0.4585, 0.9868, 0.2618]], "relaxed_in": "r²SCAN+rVV10", "starting_structure": "a measured one from the Crystallography Open Database"}, "ground_state": {"method": "r²SCAN+rVV10", "program": "dft", "energy_above_hull_meV_per_atom": 77, "band_gap_eV": 5.39, "magnetic_order": "none"}, "notes_on_the_results": {"notes": ["Spin–orbit coupling doesn't change the gap in r²SCAN on this structure, and so is taken not to change HSE06's.", "The remaining notes are on the crystal's structure and ground state.", "Its volume ends 5% smaller than in the measured structure from which it began. The calculation leaves out thermal and zero-point expansion."], "on_the_method": {"known_error": "In our tests on 19 crystals other than halides to which it gave over 6 eV, HSE06 missed the measured gap, mostly an edge of absorption, by 0.65 eV on average, and was usually too narrow."}}, "run_times": {"this_property": ["HSE06 single point with band energies (52 atoms, 16 k-points, bands at 7 k-points): 71 s on 16 vCPUs (AMD EPYC).", "r²SCAN single point, 2 runs (52 atoms): 9 s (36 k-points) and 16 s (112 k-points) on 16 vCPUs (AMD EPYC).", "r²SCAN single point with band energies, 2 runs (52 atoms, 36 k-points): 12 s (bands at 55 k-points) and 23 s (bands at 114 k-points) on 16 vCPUs (AMD EPYC).", "r²SCAN+SOC single point with band energies (52 atoms, 36 k-points, with a search for the band edges over many further k-points): 23 s on 16 vCPUs (AMD EPYC).", "Together these used 41 vCPU-minutes.", "Of these, the runs added for a study of the band edges with spin–orbit coupling (methods run: r²SCAN, r²SCAN+SOC) used 22 vCPU-minutes.", "A calculation may also rest on runs that weren't added for it."]}}